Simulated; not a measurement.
{"formula": "RhP2", "space_group": "Pnnm", "property": "orbital make-up of the electronic states", "method": {"name": "r²SCAN, with Löwdin's projections of the states", "program": "our DFT code", "known_error": "In our tests on 61 crystals, our DFT code and VASP agreed within 0.05 eV on a centre and 1 point on a share nine times in ten, but another choice of orbitals often changes a share by 10 to 60% of itself, and typically moves a centre by 0.1 eV, or by 0.3 for an early metal's d and 0.7 for a metal's p."}, "notes": ["Our DFT code projects the states on free atoms' orbitals, made orthogonal by Löwdin's method, and our own script averages over energy, so counts and shares are approximate.", "A shell's centre is the mean energy of the middle 80% of its filled states, over all its element's atoms, and its marks are the means around their 10% and 90% points. Its count includes its share of the bonds, so a formally empty shell has one too.", "Energies are from the Fermi level, and states are counted down to −12 eV, or −17 for P 3p. A shell may have gaps between its marks, so its centre is a mean and needn't be a level. Weight in a distant band can pull a mark far out, and the centre too.", "Densities of states are of both spins, and are converged to about 5%, except beside narrow peaks and in dips. Those at the Fermi level are averaged over about 0.1 eV, so beside a steep edge they take in its tail.", "The rest of the states lies in shells that aren't named, such as most elements' outer s, or in no orbital, as between the atoms. Most metals' empty p shells aren't projected on, so their neighbours' counts and shares take in part of that weight."], "caution": "The crystal's structure or ground state is in some doubt; see the notes after the results.", "values": {"filled_shells": {"Rh 4d": {"electrons_per_atom": 8.1, "centre_eV": -3.42, "lower_mark_eV": -6.1, "upper_mark_eV": -1.4}, "P 3p": {"electrons_per_atom": 3.4, "centre_eV": -4.02, "lower_mark_eV": -8.0, "upper_mark_eV": -1.1}}, "states_at_the_fermi_level_per_eV_per_atom": 0.29, "mean_states_per_eV_per_atom_in_ranges_from_the_fermi_level": {"−1.5 to 0 eV": 0.46, "−0.3 to 0 eV": 0.31, "0 to 0.3 eV": 0.29, "0 to 1.5 eV": 0.2}, "shares_at_the_fermi_level_percent": {"P 3p": 54, "Rh 4d": 39, "the rest": 8}, "states_at_the_fermi_level_per_eV_per_atom_of_its_element": {"Rh 4d": 0.33, "P 3p": 0.23}}, "structure": {"cell": {"a": 4.862, "b": 5.808, "c": 3.24}, "sites": [["Rh", "2a", 0, 0, 0], ["P", "4g", 0.1733, 0.3775, 0]], "relaxed_in": "r²SCAN", "starting_structure": "a calculated one from the Alexandria database"}, "ground_state": {"method": "r²SCAN", "program": "our DFT code", "energy_above_hull_meV_per_atom": 62, "magnetic_order": "none"}, "notes_on_the_results": {"notes": ["Within 1.5 eV of the Fermi level the density of states, per eV and atom and averaged over about 0.1 eV, is highest (0.79) at −1.35 eV. Within 1.5 eV of the Fermi level it is lowest (0.10) at +1.35 eV.", "The remaining notes are on the crystal's structure and ground state.", "The crystal lies 62 meV per atom above another structure of this formula, one from the Materials Project in space group P2_1/c."]}, "run_times": {"this_property": ["Our DFT code, r²SCAN single point with density of states (6 atoms, 462 k-points, 3,360-point k-mesh for the density of states): 11 s on 16 vCPUs (AMD EPYC)."]}}